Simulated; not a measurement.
{"subject": "A step of wet etching: the Si–N bond of Si(NHSiH₃)₂(OH)–NHSiH₃, attacked in water by HCl, with 3 further water molecules", "context": "The cluster is a free molecule that stands for one site of silicon nitride, with no lattice to hold it. The etchant is met in hydrochloric acid and the SC-2 clean. Clusters and etchants are crossed systematically, so this needn't be a workable etch, and one step's rate isn't a film's etch rate.", "cluster_smiles": "O[Si:1](N[SiH3])(N[SiH3])[NH:2][SiH3]", "etchant_smiles": "[ClH:3]", "numbered_atoms": "1 is the centre, 2 leaves it, and 3 or an atom like it attacks. Protons on N, O, S and halogens are free to move, so the names are of the starting forms.", "total_charge": 0, "method": {"search": "A learned potential (OrbMol-v2), with a correction for the solvent that we fitted to DFT, searched at random for the complexes, intermediates and saddles, with protons passing directly or by way of the other molecules. It kept only paths on which the named etchant breaks the named bond, though a water may bind the centre too, and which leave the cluster's other bonds whole. So an attack by another of the molecules, on another bond or on a capping group may be faster. Most of that search ran on a quicker network that we taught to copy the potential, which then refined the lowest. All structures are closed shells, so no path by way of radicals, or of the solid's own electrons and holes, was searched.", "structures_and_vibrations": "B3LYP-D4 in PySCF, in a C-PCM continuum of water with SMD's radii (but at least 2 Å for metals), then converged the lowest candidates, followed each saddle downhill to both its ends by relaxations in short steps, and gave the vibrations, by differences of its forces. Its basis is def2-SVP on H to F, and def2-TZVP on heavier atoms without the main groups' f functions, with diffuse functions on N, chalcogens and halogens. Every structure, vibration and energy here is from DFT or beyond. ", "energies": "Final energies are single points by PySCF, in the def2-TZVPD basis with density fitting, in SMD's continuum of water at 25 °C, with SMD18's radii for Br and I and at least 2 Å for each metal. Elements past Kr have def2's scalar-relativistic core potentials, and there is no other relativity, no spin–orbit coupling and no counterpoise correction. The second continuum is C-PCM, with 1.2 times the van der Waals radii (1.32 Å for H, and at least 2.4 Å for metals) and no surface tensions. The values in a vacuum are on the same structures. There most ions with two or more negative charges don't bind their last electrons, which only the basis holds in. CCSD(T) is a composite estimate of its basis limit in a vacuum, with ωB97M-V's solvation energy added: Hartree–Fock in quadruple zeta, MP2's correlation extrapolated from triple and quadruple zeta (both by PySCF), and Psi4's DLPNO-CCSD(T) less its local MP2 in triple zeta, with its normal cut-offs, but for a tight one on pairs and looser ones on triples. The bases are jun-cc-pV(n+d)Z for H, B to F and Al to Cl, cc-pwCVnZ for the d block, and aug-cc-pwCVnZ less its highest diffuse shell for the heavier p block, with core potentials from Cu on. The d block's outer cores and the heavier p block's d shells are correlated, and other cores are frozen. On 14 small reactions of ours, the local approximation was 0.014 eV (0.6% of their mean size) from canonical CCSD(T) on average, and at most 0.04 eV (3%), and bound every complex a little too weakly.", "charges_and_bond_orders": "Charges, Wiberg's bond orders (both in intrinsic atomic orbitals) and frontier levels are ωB97M-V's in SMD. Atoms are numbered by their lines in that point's own structure, and angles are in degrees.", "free_energies": "A free energy adds to each method's energy the zero-point and thermal terms of a rigid rotor and harmonic oscillator, with Grimme's free-rotor entropy for soft modes, at 1 mol/L. Each state is the lowest arrangement that was found for it, with no symmetry number or entropy of conformers, so values are for one bond. Changes of conformer and of hydrogen bonds, the moves of protons away from an intermediate's centre or within the reactants' and products' complexes, and a metal's uptake of water are all taken to be fast.", "barriers_and_rates": "The barrier is the largest rise in free energy along the path, from the separate reactants, their complex, or any intermediate that is reached before that rise's top. B3LYP-D4, with estimated thermal terms, judges which minima off the path are so reached. But where such a minimum seemed deep enough to raise the barrier, and its way in lay within about 30 kJ/mol of that top, ωB97M-V at 25 °C settles it for all methods. Every method's barrier is along the path that is lowest by ωB97M-V, which needn't be its own lowest. Rates are Eyring's, with no tunnelling or recrossing. The continuum is that of pure water at 25 °C at every temperature, which is a rough stand-in for a hot or concentrated bath, and its own entropy is counted in the energy. Bringing molecules together costs a gas's entropy here, so a barrier from the separate reactants probably grows too fast with temperature, by roughly 15 kJ/mol in 100 K, and these rates give no reliable activation energy."}, "known_errors": "These calculations missed their check against measurements, in every method. On 31 measured rates of molecules in water, ωB97M-V's barriers are 13 kJ/mol (17%) off on average, which is over a hundredfold in rate. It orders 49 of 53 clearly different pairs of molecules' rates rightly, but its differences are about as far off as the measured ones are large. Against 19 etch rates of Si, Ge and their compounds, each taken as one site's barrier, it's 27 kJ/mol (30%) off, and orders only 16 of 21 clear pairs rightly, so it doesn't predict selectivities. Its 22 activation energies are 30 kJ/mol (51%) too low on average. No molecule tested an oxidation, fluoride's attack on Si, or any bond of Si or Ge but Si–O, and nothing tested HfO₂, ZrO₂, a low-k film or any III–V compound but AlN. For Si–N bonds, ωB97M-V's barriers are 38 kJ/mol (40%) too low on average against six etch rates of silicon nitride, and they wrongly make it faster than silica in dilute HF. In our own tests, three new searches in place of the one, with an earlier and less thorough way of following them up, moved 102 barriers by 4 kJ/mol (6%) on average, 13 of them by over 10, and by at most 26. Converging and vibrating the structures again in a triple-zeta basis on every atom moved 21 smaller cases' barriers by 1.2 kJ/mol (1.4%) on average, and by at most 4. The forces leave out the grid's response. Adding it, on a finer grid, moved 34 structures' free energies by 0.3 kJ/mol on average (0.4% of a typical barrier), and by at most 3.", "separate_reactants": {"about": "The zero of every level is the cluster alone at 1 mol/L, and the etchant together with its waters at 1 mol/L, each in the continuum. That leaves out the coming together of Cl⁻ and H₃O⁺ from a dilute bath, whose free energy is +22 kJ/mol by ωB97M-V at 1 mol/L, from three waters round each.", "cluster": {"centre": "Si2", "centre's_charge": 1.81, "centre's_neighbours": [{"atoms": "Si2–N7", "group": "NH(Si), which leaves", "length_ang": 1.717, "bond_order": 0.75, "charge": -1.2, "hydrogen_bonds_accepted": 0}, {"atoms": "Si2–O1", "group": "OH", "length_ang": 1.654, "bond_order": 0.74, "charge": -0.91, "hydrogen_bonds_accepted": 0, "angle_from_the_leaving_atom": 113}, {"atoms": "Si2–N3", "group": "NH(Si)", "length_ang": 1.715, "bond_order": 0.76, "charge": -1.2, "hydrogen_bonds_accepted": 0, "angle_from_the_leaving_atom": 108}, {"atoms": "Si2–N5", "group": "NH(Si)", "length_ang": 1.712, "bond_order": 0.77, "charge": -1.2, "hydrogen_bonds_accepted": 0, "angle_from_the_leaving_atom": 109}], "highest_filled_eV": -9.811, "lowest_empty_eV": 0.802}, "etchant_with_its_waters": {"molecules": "Cl⁻ + H₃O⁺ + 2 H₂O", "highest_filled_eV": -9.665}}, "mechanism": "associative: the centre takes a new group, and the bond breaks afterwards", "lowest_path_found": [{"point": "the reactants' complex", "molecules": "Si₄H₁₄N₃O⁺ + Cl⁻ + 3 H₂O", "free_energy_at_25_C_kJ_per_mol": {"ωB97M-V": 3.6, "PBE0-D3(BJ)": 1.0, "r²SCAN-D4": 5.4, "LC-ωPBE-D3(BJ)": 3.5, "ωB97M-V in C-PCM": -2.9}, "energy_without_thermal_terms_by_ωB97M-V_kJ_per_mol": -54.9, "centre": "Si2", "centre's_charge": 1.8, "centre's_neighbours": [{"atoms": "Si2–N7", "group": "NH₂(Si), which leaves", "length_ang": 1.834, "bond_order": 0.56, "charge": -0.98, "hydrogen_bonds_accepted": 0}, {"atoms": "Si2–O1", "group": "OH", "length_ang": 1.624, "bond_order": 0.8, "charge": -0.91, "hydrogen_bonds_accepted": 0, "angle_from_the_leaving_atom": 106}, {"atoms": "Si2–N3", "group": "NH(Si)", "length_ang": 1.694, "bond_order": 0.84, "charge": -1.19, "hydrogen_bonds_accepted": 0, "angle_from_the_leaving_atom": 103}, {"atoms": "Si2–N5", "group": "NH(Si)", "length_ang": 1.698, "bond_order": 0.81, "charge": -1.19, "hydrogen_bonds_accepted": 0, "angle_from_the_leaving_atom": 110}]}, {"point": "saddle 1", "what": "Between the two ends of its descents, Si2–Cl9 forms.", "unstable_mode_per_cm": "57i", "that_mode_mostly_changes": ["Si2–Cl9"], "free_energy_at_25_C_kJ_per_mol": {"ωB97M-V": 37.7, "PBE0-D3(BJ)": 46.4, "r²SCAN-D4": 47.7, "LC-ωPBE-D3(BJ)": 42.1, "ωB97M-V in C-PCM": 37.6}, "energy_without_thermal_terms_by_ωB97M-V_kJ_per_mol": -28.1, "centre": "Si2", "centre's_charge": 1.72, "centre's_neighbours": [{"atoms": "Si2–N7", "group": "NH₂(Si), which leaves", "length_ang": 1.903, "bond_order": 0.5, "charge": -0.94, "hydrogen_bonds_accepted": 0}, {"atoms": "Si2–O1", "group": "OH", "length_ang": 1.65, "bond_order": 0.73, "charge": -0.88, "hydrogen_bonds_accepted": 1, "angle_from_the_leaving_atom": 91}, {"atoms": "Si2–N3", "group": "NH(Si)", "length_ang": 1.711, "bond_order": 0.8, "charge": -1.18, "hydrogen_bonds_accepted": 0, "angle_from_the_leaving_atom": 97}, {"atoms": "Si2–N5", "group": "NH(Si)", "length_ang": 1.711, "bond_order": 0.81, "charge": -1.18, "hydrogen_bonds_accepted": 0, "angle_from_the_leaving_atom": 97}, {"atoms": "Si2–Cl9", "group": "Cl", "length_ang": 2.702, "bond_order": 0.27, "charge": -0.62, "hydrogen_bonds_accepted": 1, "angle_from_the_leaving_atom": 177}]}, {"point": "intermediate 1", "what": "an adduct", "molecules": "Si₄H₁₄N₃OCl + 3 H₂O", "free_energy_at_25_C_kJ_per_mol": {"ωB97M-V": 32.9, "PBE0-D3(BJ)": 40.1, "r²SCAN-D4": 42.7, "LC-ωPBE-D3(BJ)": 34.3, "ωB97M-V in C-PCM": 38.2}, "energy_without_thermal_terms_by_ωB97M-V_kJ_per_mol": -35.6, "centre": "Si2", "centre's_charge": 1.67, "centre's_neighbours": [{"atoms": "Si2–N7", "group": "NH₂(Si), which leaves", "length_ang": 1.926, "bond_order": 0.48, "charge": -0.94, "hydrogen_bonds_accepted": 0}, {"atoms": "Si2–O1", "group": "OH", "length_ang": 1.661, "bond_order": 0.73, "charge": -0.89, "hydrogen_bonds_accepted": 0, "angle_from_the_leaving_atom": 88}, {"atoms": "Si2–N3", "group": "NH(Si)", "length_ang": 1.74, "bond_order": 0.75, "charge": -1.16, "hydrogen_bonds_accepted": 1, "angle_from_the_leaving_atom": 94}, {"atoms": "Si2–N5", "group": "NH(Si)", "length_ang": 1.717, "bond_order": 0.79, "charge": -1.18, "hydrogen_bonds_accepted": 0, "angle_from_the_leaving_atom": 95}, {"atoms": "Si2–Cl9", "group": "Cl", "length_ang": 2.481, "bond_order": 0.4, "charge": -0.55, "hydrogen_bonds_accepted": 1, "angle_from_the_leaving_atom": 174}]}, {"point": "saddle 2", "what": "Between the two ends of its descents, Si2–N7 breaks.", "unstable_mode_per_cm": "130i", "that_mode_mostly_changes": ["Si2–N7"], "free_energy_at_25_C_kJ_per_mol": {"ωB97M-V": 42.3, "PBE0-D3(BJ)": 52.7, "r²SCAN-D4": 52.2, "LC-ωPBE-D3(BJ)": 47.1, "ωB97M-V in C-PCM": 41.4}, "energy_without_thermal_terms_by_ωB97M-V_kJ_per_mol": -18.3, "centre": "Si2", "centre's_charge": 1.66, "centre's_neighbours": [{"atoms": "Si2–N7", "group": "NH₂(Si), which leaves", "length_ang": 2.535, "bond_order": 0.17, "charge": -0.99, "hydrogen_bonds_accepted": 0}, {"atoms": "Si2–O1", "group": "OH", "length_ang": 1.644, "bond_order": 0.75, "charge": -0.88, "hydrogen_bonds_accepted": 1, "angle_from_the_leaving_atom": 83}, {"atoms": "Si2–N3", "group": "NH(Si)", "length_ang": 1.711, "bond_order": 0.81, "charge": -1.18, "hydrogen_bonds_accepted": 0, "angle_from_the_leaving_atom": 83}, {"atoms": "Si2–N5", "group": "NH(Si)", "length_ang": 1.717, "bond_order": 0.77, "charge": -1.19, "hydrogen_bonds_accepted": 0, "angle_from_the_leaving_atom": 82}, {"atoms": "Si2–Cl9", "group": "Cl", "length_ang": 2.18, "bond_order": 0.68, "charge": -0.44, "hydrogen_bonds_accepted": 0, "angle_from_the_leaving_atom": 177}]}, {"point": "the products' complex", "molecules": "Si₃H₉N₂OCl + SiH₅N + 3 H₂O", "free_energy_at_25_C_kJ_per_mol": {"ωB97M-V": 15.6, "PBE0-D3(BJ)": 15.6, "r²SCAN-D4": 18.1, "LC-ωPBE-D3(BJ)": 15.0, "ωB97M-V in C-PCM": 12.9}, "energy_without_thermal_terms_by_ωB97M-V_kJ_per_mol": -33.8, "centre": "Si2", "centre's_charge": 1.67, "centre's_neighbours": [{"atoms": "Si2–N7", "group": "NH₂(Si), which leaves", "length_ang": 3.728, "bond_order": 0, "charge": -0.99, "hydrogen_bonds_accepted": 1}, {"atoms": "Si2–O1", "group": "OH", "length_ang": 1.632, "bond_order": 0.77, "charge": -0.9, "hydrogen_bonds_accepted": 1}, {"atoms": "Si2–N3", "group": "NH(Si)", "length_ang": 1.696, "bond_order": 0.81, "charge": -1.21, "hydrogen_bonds_accepted": 0}, {"atoms": "Si2–N5", "group": "NH(Si)", "length_ang": 1.699, "bond_order": 0.81, "charge": -1.19, "hydrogen_bonds_accepted": 0}, {"atoms": "Si2–Cl9", "group": "Cl", "length_ang": 2.111, "bond_order": 0.78, "charge": -0.4, "hydrogen_bonds_accepted": 0}]}], "barrier": {"at_25_C_kJ_per_mol": {"ωB97M-V": 42.3, "PBE0-D3(BJ)": 52.7, "r²SCAN-D4": 52.2, "LC-ωPBE-D3(BJ)": 47.1, "ωB97M-V in C-PCM": 44.3}, "range_over_the_methods_kJ_per_mol": 10.4, "that_range_as_percent_of_ωB97M-V's_barrier": 25, "by_ωB97M-V_it_runs": "from the separate reactants to saddle 2", "its_parts_by_ωB97M-V_kJ_per_mol": {"energy_in_a_vacuum": -82.2, "the_continuum": 63.8, "zero_point_energy": 10.0, "thermal_enthalpy": 3.1, "minus_T_times_entropy": 47.6}, "the_same_rise_by_the_structures'_B3LYP-D4_kJ_per_mol": 61.3}, "rates": [{"celsius": 25, "barrier_by_ωB97M-V_kJ_per_mol": 42.3, "log10_of_the_rate_per_second_with_1_mol_per_L_of_etchant_with_its_parts_together": {"ωB97M-V": 5.4, "PBE0-D3(BJ)": 3.6, "r²SCAN-D4": 3.7, "LC-ωPBE-D3(BJ)": 4.5, "ωB97M-V in C-PCM": 5.0}}, {"celsius": 80, "barrier_by_ωB97M-V_kJ_per_mol": 51.4, "log10_of_the_rate_per_second_with_1_mol_per_L_of_etchant_with_its_parts_together": {"ωB97M-V": 5.3, "PBE0-D3(BJ)": 3.7, "r²SCAN-D4": 3.8, "LC-ωPBE-D3(BJ)": 4.5, "ωB97M-V in C-PCM": 5.4}}], "another_path": {"mechanism": "direct: no adduct of the new group was found to lie on the path", "points": ["the reactants' complex", {"point": "saddle 3", "what": "Between the two ends of its descents, Si2–Cl9 forms and Si2–N7 breaks.", "unstable_mode_per_cm": "170i", "that_mode_mostly_changes": ["Si2–N7"], "free_energy_at_25_C_kJ_per_mol": {"ωB97M-V": 47.2, "PBE0-D3(BJ)": 54.6, "r²SCAN-D4": 55.6, "LC-ωPBE-D3(BJ)": 50.1, "ωB97M-V in C-PCM": 45.9}, "energy_without_thermal_terms_by_ωB97M-V_kJ_per_mol": -10.5, "centre": "Si2", "centre's_charge": 1.66, "centre's_neighbours": [{"atoms": "Si2–N7", "group": "NH₂(Si), which leaves", "length_ang": 2.466, "bond_order": 0.18, "charge": -0.98, "hydrogen_bonds_accepted": 0}, {"atoms": "Si2–O1", "group": "OH", "length_ang": 1.644, "bond_order": 0.75, "charge": -0.89, "hydrogen_bonds_accepted": 1, "angle_from_the_leaving_atom": 79}, {"atoms": "Si2–N3", "group": "NH(Si)", "length_ang": 1.708, "bond_order": 0.83, "charge": -1.17, "hydrogen_bonds_accepted": 0, "angle_from_the_leaving_atom": 83}, {"atoms": "Si2–N5", "group": "NH(Si)", "length_ang": 1.715, "bond_order": 0.76, "charge": -1.19, "hydrogen_bonds_accepted": 0, "angle_from_the_leaving_atom": 84}, {"atoms": "Si2–Cl9", "group": "Cl", "length_ang": 2.213, "bond_order": 0.65, "charge": -0.47, "hydrogen_bonds_accepted": 0, "angle_from_the_leaving_atom": 175}]}, "the products' complex"], "barrier_at_25_C_kJ_per_mol": {"ωB97M-V": 47.2, "PBE0-D3(BJ)": 54.6, "r²SCAN-D4": 55.6, "LC-ωPBE-D3(BJ)": 50.1, "ωB97M-V in C-PCM": 48.8}}, "ways_into_side_wells": [{"from": "the reactants' complex", "to": "an adduct", "point": "saddle 4", "what": "Between the two ends of its descents, Si2–O11 forms, H13 moves from O12 to O10, H28 moves from O11 to O12 and H30 moves from O10 to O1.", "unstable_mode_per_cm": "432i", "that_mode_mostly_changes": ["O11–H28", "O12–H28"], "free_energy_at_25_C_kJ_per_mol": {"ωB97M-V": 89.8, "PBE0-D3(BJ)": 83.8, "r²SCAN-D4": 78.7, "LC-ωPBE-D3(BJ)": 84.1, "ωB97M-V in C-PCM": 90.4}, "energy_without_thermal_terms_by_ωB97M-V_kJ_per_mol": 21.1, "centre": "Si2", "centre's_charge": 1.73, "centre's_neighbours": [{"atoms": "Si2–N7", "group": "NH₂(Si), which leaves", "length_ang": 1.882, "bond_order": 0.51, "charge": -0.95, "hydrogen_bonds_accepted": 0}, {"atoms": "Si2–O1", "group": "O", "length_ang": 1.587, "bond_order": 0.98, "charge": -1.07, "hydrogen_bonds_accepted": 1, "angle_from_the_leaving_atom": 118}, {"atoms": "Si2–N3", "group": "NH(Si)", "length_ang": 1.73, "bond_order": 0.75, "charge": -1.18, "hydrogen_bonds_accepted": 0, "angle_from_the_leaving_atom": 112}, {"atoms": "Si2–N5", "group": "NH₂(Si)", "length_ang": 2.061, "bond_order": 0.38, "charge": -0.94, "hydrogen_bonds_accepted": 0, "angle_from_the_leaving_atom": 86}, {"atoms": "Si2–O11", "group": "OH", "length_ang": 1.825, "bond_order": 0.48, "charge": -0.79, "hydrogen_bonds_accepted": 1, "angle_from_the_leaving_atom": 89}], "other_changing_bonds": [{"atoms": "O1–H30", "length_ang": 1.46, "bond_order": 0.23}, {"atoms": "O10–H13", "length_ang": 1.479, "bond_order": 0.22}, {"atoms": "O10–H30", "length_ang": 1.049, "bond_order": 0.62}, {"atoms": "O11–H28", "length_ang": 1.266, "bond_order": 0.36}, {"atoms": "O12–H13", "length_ang": 1.047, "bond_order": 0.62}, {"atoms": "O12–H28", "length_ang": 1.153, "bond_order": 0.47}]}], "net_reaction": {"about": "That bond's reaction with the neutral reagent, between separate molecules in the continuum with no explicit water, each at 1 mol/L but for water, which is pure. Against eight measured equilibria, ωB97M-V's net reactions are 28 kJ/mol (109%) too favourable for the four in which HF replaces a borate's OH, and 6 (47%) off on average for the rest.", "smiles": "Cl + O[Si](N[SiH3])(N[SiH3])N[SiH3] >> N[SiH3] + O[Si](Cl)(N[SiH3])N[SiH3]", "free_energy_at_25_C_kJ_per_mol": {"ωB97M-V": -30.8, "PBE0-D3(BJ)": -31.5, "r²SCAN-D4": -33.4, "LC-ωPBE-D3(BJ)": -25.9, "CCSD(T)": -31.3, "ωB97M-V in C-PCM": -29.5}, "energy_without_thermal_terms_by_ωB97M-V_kJ_per_mol": -28.3}, "other_saddles_or_held_points": {"about": "These are the structures' own B3LYP-D4 energies, with no thermal terms, above the reactants' complex. None is on the paths above.", "list": [{"between": ["an adduct", "a side reaction's product"], "is_a_saddle": true, "energy_kJ_per_mol": 71.1, "changing_bonds_ang": ["Si–N 2.03", "Si–Cl 2.77"]}, {"between": ["the products' complex", "an adduct"], "is_a_saddle": true, "energy_kJ_per_mol": 78.6, "changing_bonds_ang": ["Si–N 2.59"]}, {"between": ["an adduct", "an adduct"], "is_a_saddle": true, "energy_kJ_per_mol": 83.4, "changing_bonds_ang": ["Si–Cl 2.99"]}]}, "starts_in_the_search": 9885, "series": ["Si(OH)–NHSiH₃, with NHSiH₃ or OSiH₃ on the centre, in which what changes is the number of OSiH₃ groups on the centre", "Si(OH)–NHSiH₃, with OH or NHSiH₃ on the centre, in which what changes is the number of NHSiH₃ groups on the centre", "Si(NHSiH₃)₂(OH)–NHSiH₃ with each etchant"], "structures_ang": {"the separate cluster": ["O -1.642 1.956 1.097", "Si -0.668 0.777 0.466", "N 0.678 0.468 1.483", "Si 1.317 -1.089 1.892", "N -0.124 1.355 -1.051", "Si 1.510 1.366 -1.620", "N -1.495 -0.709 0.227", "Si -1.572 -1.609 -1.249", "H -2.091 1.777 1.937", "H 1.152 1.270 1.901", "H 2.598 -0.873 2.610", "H 1.571 -1.911 0.683", "H 0.411 -1.870 2.775", "H -0.816 1.770 -1.677", "H 2.138 0.027 -1.495", "H 1.485 1.760 -3.050", "H 2.373 2.328 -0.883", "H -2.014 -1.101 1.014", "H -2.256 -2.893 -0.956", "H -2.333 -0.905 -2.315", "H -0.219 -1.894 -1.790"], "the reactants' complex": ["O -0.328 -1.584 -0.185", "Si -0.634 -0.090 0.376", "N 0.052 0.397 1.847", "Si -0.375 -0.083 3.458", "N -2.324 0.067 0.342", "Si -3.470 -0.852 -0.589", "N 0.117 1.065 -0.835", "Si -0.906 2.455 -1.406", "Cl 2.555 2.318 0.691", "O 3.667 -0.609 0.699", "O 2.167 -2.047 -1.019", "O 1.243 -0.348 -2.988", "H 0.993 1.475 -0.412", "H 0.878 1.006 1.765", "H -0.869 1.066 4.261", "H -1.448 -1.100 3.356", "H 0.795 -0.663 4.165", "H -2.727 0.763 0.971", "H -4.739 -0.087 -0.623", "H -2.958 -1.043 -1.967", "H -3.736 -2.192 -0.005", "H 0.464 0.531 -1.679", "H -1.966 1.893 -2.261", "H -0.001 3.339 -2.167", "H -1.439 3.120 -0.203", "H 3.537 -0.924 1.607", "H 3.338 0.323 0.709", "H 2.763 -1.560 -0.386", "H 0.594 -1.837 -0.463", "H 2.528 -2.942 -1.107", "H 0.590 -0.812 -3.534", "H 1.641 -1.045 -2.415"], "saddle 1": ["O -1.191 -0.021 -0.385", "Si 0.377 -0.289 0.054", "N 0.942 0.391 1.518", "Si 1.446 -0.289 3.029", "N 1.238 -1.555 -0.711", "Si 1.061 -3.275 -0.823", "N 0.971 1.118 -1.083", "Si 0.184 1.212 -2.717", "Cl -0.602 -2.270 1.609", "O -2.226 2.377 0.553", "O 0.211 3.566 0.147", "O -3.125 -1.910 -0.109", "H -1.901 -0.704 -0.283", "H 1.994 1.080 -1.176", "H 0.359 -0.510 4.014", "H 2.207 -1.548 2.854", "H 2.363 0.723 3.625", "H 2.005 -1.222 -1.298", "H 1.572 -4.042 0.338", "H 1.914 -3.652 -1.987", "H -0.321 -3.708 -1.131", "H 0.789 2.035 -0.604", "H -0.037 -0.156 -3.216", "H -1.066 1.973 -2.557", "H 1.134 1.939 -3.587", "H -2.907 2.706 -0.052", "H -1.952 1.506 0.184", "H 1.092 1.400 1.475", "H -0.699 3.242 0.362", "H 0.628 3.741 1.004", "H -2.557 -2.292 0.596", "H -3.905 -1.567 0.355"], "intermediate 1": ["O -0.998 -0.450 -1.215", "Si 0.360 -0.415 -0.258", "N 0.277 0.365 1.295", "Si 0.526 -0.331 2.880", "N 1.757 -1.317 -0.686", "Si 2.200 -2.992 -0.606", "N 0.881 1.183 -1.198", "Si 0.766 1.138 -3.010", "Cl -0.554 -2.454 0.821", "O -2.365 1.497 1.282", "O -1.045 3.196 -0.498", "O -3.530 -1.091 1.229", "H -1.589 -1.205 -1.082", "H 1.819 1.486 -0.905", "H 1.003 0.801 3.718", "H -0.725 -0.842 3.484", "H 1.560 -1.391 2.907", "H 2.516 -0.753 -1.071", "H 2.389 -3.514 0.768", "H 3.518 -3.067 -1.295", "H 1.261 -3.884 -1.328", "H 0.238 1.953 -0.891", "H 1.758 2.114 -3.511", "H 1.091 -0.221 -3.478", "H -0.602 1.549 -3.371", "H -1.479 1.067 1.382", "H -2.534 1.929 2.134", "H 0.652 1.316 1.270", "H -1.638 2.685 0.100", "H -1.586 3.398 -1.277", "H -2.695 -1.592 1.166", "H -3.232 -0.156 1.245"], "saddle 2": ["O -0.906 0.038 0.751", "Si 0.648 -0.453 0.967", "N 1.623 0.380 2.099", "Si 2.215 -0.106 3.656", "N 1.413 -1.276 -0.331", "Si 1.064 -2.819 -1.032", "N 1.151 1.569 -0.478", "Si 0.677 1.304 -2.153", "Cl 0.121 -2.184 2.183", "O -2.891 -1.373 -0.515", "O -1.777 2.311 -0.372", "O -3.655 0.932 -1.798", "H -2.139 -0.961 -0.025", "H 2.154 1.749 -0.383", "H 3.111 0.988 4.110", "H 1.140 -0.276 4.666", "H 2.995 -1.367 3.605", "H 2.247 -0.822 -0.702", "H -0.401 -3.034 -1.090", "H 1.664 -3.966 -0.300", "H 1.618 -2.821 -2.409", "H 0.662 2.353 -0.042", "H 1.818 0.638 -2.824", "H -0.519 0.441 -2.232", "H 0.392 2.582 -2.854", "H -2.475 -2.031 -1.093", "H -1.135 0.925 0.363", "H 1.939 1.306 1.818", "H -2.189 2.901 0.276", "H -2.527 1.917 -0.886", "H -3.455 0.052 -1.390", "H -4.584 1.106 -1.585"], "the products' complex": ["O 0.908 1.509 0.644", "Si 1.371 0.498 -0.550", "N 0.123 -0.174 -1.481", "Si -0.374 0.094 -3.118", "N 2.333 -0.716 0.148", "Si 2.598 -2.323 -0.456", "N -1.275 3.011 0.213", "Si -2.664 1.954 0.039", "Cl 2.472 1.660 -1.926", "O -0.338 -2.030 2.525", "O -1.545 -2.055 0.059", "O 0.471 0.506 3.154", "H 0.109 2.118 0.459", "H -0.481 -0.831 -0.957", "H -0.654 1.525 -3.397", "H 0.649 -0.357 -4.096", "H -1.615 -0.691 -3.329", "H 2.848 -0.466 0.994", "H 3.797 -2.869 0.223", "H 2.822 -2.294 -1.923", "H 1.449 -3.227 -0.194", "H -1.293 3.607 1.045", "H -2.545 0.873 1.045", "H -3.957 2.656 0.249", "H -2.635 1.396 -1.329", "H -0.043 -1.121 2.787", "H -0.957 -2.303 3.218", "H -1.099 3.620 -0.591", "H -1.343 -2.926 -0.312", "H -1.117 -2.058 0.951", "H 1.313 0.516 3.633", "H 0.674 0.899 2.272"], "saddle 3": ["O -0.969 -0.330 -0.449", "Si 0.432 -0.592 0.370", "N 1.128 0.592 1.385", "Si 1.173 0.750 3.114", "N 1.433 -1.749 -0.404", "Si 1.026 -2.740 -1.763", "N 1.194 0.915 -1.426", "Si 2.885 0.696 -1.860", "Cl -0.395 -1.816 2.018", "O -4.365 1.323 0.473", "O -1.972 2.255 -0.526", "O -3.362 -1.221 0.302", "H -1.815 -0.744 -0.112", "H 0.941 1.877 -1.182", "H 1.945 1.994 3.371", "H -0.169 0.903 3.726", "H 1.867 -0.374 3.789", "H 2.189 -2.109 0.181", "H -0.033 -3.745 -1.469", "H 2.246 -3.465 -2.192", "H 0.532 -1.887 -2.872", "H 0.553 0.638 -2.173", "H 3.687 0.531 -0.627", "H 3.005 -0.493 -2.730", "H 3.407 1.878 -2.596", "H -4.498 1.637 1.380", "H -3.534 1.763 0.165", "H 1.610 1.354 0.912", "H -1.458 2.768 0.116", "H -1.541 1.368 -0.538", "H -3.337 -1.632 1.179", "H -3.803 -0.344 0.437"], "saddle 4": ["O 0.220 0.950 1.335", "Si -0.216 0.074 0.087", "N 0.675 -0.357 -1.332", "Si 1.774 -1.681 -1.537", "N -0.784 1.823 -0.844", "Si 0.343 3.123 -0.334", "N -2.023 -0.437 -0.046", "Si -2.567 -1.107 -1.648", "Cl -3.792 2.119 0.295", "O 1.903 0.556 3.152", "O 0.135 -1.541 0.861", "O 1.750 -1.892 2.625", "H 1.935 -0.905 2.920", "H 0.701 0.307 -2.104", "H 1.093 -3.001 -1.489", "H 2.390 -1.522 -2.879", "H 2.861 -1.705 -0.524", "H -1.736 2.083 -0.512", "H 0.225 4.184 -1.373", "H -0.084 3.701 0.951", "H 1.738 2.646 -0.343", "H -2.651 0.381 0.179", "H -1.813 -2.353 -1.872", "H -2.279 -0.077 -2.661", "H -4.016 -1.362 -1.524", "H -0.872 1.776 -1.866", "H -2.220 -1.126 0.693", "H 0.988 -1.761 1.770", "H -0.207 -2.375 0.505", "H 1.217 0.757 2.385", "H 2.575 -2.241 2.247", "H 2.738 0.966 2.881"]}, "run_times": ["search by a learned potential (OrbMol-v2) plus a model of solvation (32 atoms): 896 s on 32 vCPUs (AMD EPYC).", "convergence of saddles, with the descents to their ends, by B3LYP-D4 in C-PCM water, in PySCF, 6 runs (32 atoms): 535 to 2,073 s each on 16 vCPUs (AMD EPYC, Intel Xeon).", "relaxation of the lowest candidates by B3LYP-D4 in C-PCM water, in PySCF, 3 runs (32 atoms): 547 to 693 s each on 16 vCPUs (AMD EPYC, Intel Xeon).", "vibrations by B3LYP-D4 in C-PCM water, in PySCF, 7 runs (32 atoms): 783 to 1,647 s each on 32 vCPUs (AMD EPYC, Intel Xeon).", "def2-TZVPD single points in PySCF, in four functionals in SMD water, and in ωB97M-V also in C-PCM and a vacuum, 9 runs (32 atoms): 760 to 1,082 s each on 8 vCPUs (AMD EPYC, Intel Xeon).", "search by a learned potential (OrbMol-v2) plus a model of solvation, 5 runs (11 to 21 atoms): 124 to 337 s each on 16 vCPUs (AMD EPYC, Intel Xeon).", "relaxation of the lowest candidates by B3LYP-D4 in C-PCM water, in PySCF, 2 runs (16 to 21 atoms): 235 to 268 s each on 8 vCPUs (AMD EPYC).", "vibrations by B3LYP-D4 in C-PCM water, in PySCF, 2 runs (16 to 21 atoms): 179 to 590 s each on 16 vCPUs (AMD EPYC).", "relaxation of the lowest candidates by B3LYP-D4 in C-PCM water, in PySCF, 3 runs (2 to 11 atoms): 16 to 324 s each on 4 vCPUs (AMD EPYC).", "vibrations by B3LYP-D4 in C-PCM water, in PySCF, 3 runs (2 to 11 atoms): 7 to 170 s each on 4 vCPUs (AMD EPYC).", "search by a learned potential (OrbMol-v2) plus a model of solvation, 2 runs (2 to 7 atoms): 9 to 22 s each on 4 vCPUs (AMD EPYC).", "def2-TZVPD single points in PySCF, in four functionals in SMD water, and in ωB97M-V also in C-PCM and a vacuum, 5 runs (2 to 21 atoms): 9 to 274 s each on 4 vCPUs (AMD EPYC)."]}